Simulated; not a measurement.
{"formula": "SrIr4In2Ge4", "space_group": "I-42m", "property": "Mössbauer parameters", "of": {"nucleus": "193Ir"}, "method": {"name": "r²SCAN", "program": "dft", "known_error": "These runs use's own PAW data, which differ from the ground state's."}, "notes": ["Spin–orbit coupling is left out, which can move the gradients at and beside Ir and In. In our tests it moved some heavy elements' by next to nothing, and Bi's in Bi₂Se₃ by over half.", "The remaining notes are on the crystal's structure and ground state.", "In an intermetallic compound, boride, carbide or silicide of a transition metal, the gap in r²SCAN can be too wide as well as too narrow."], "values": {"sites": {"Ir": {"isomer_shift_mm_per_s": -0.36, "quadrupole_splitting_mm_per_s": -2.48, "Vzz_1e21_V_per_m2": -16.0, "asymmetry": 0.11, "Vzz_axis": "at 14° to its shortest bond (to Ge)"}}}, "structure": {"cell": {"a": 6.957, "c": 8.74}, "sites": [["Sr", "2a", 0, 0, 0], ["Ir", "8i", 0.1573, 0.1573, 0.3969], ["In", "4c", 0, 0.5, 0], ["Ge", "8i", 0.1832, 0.1832, 0.6931]], "relaxed_in": "r²SCAN", "starting_structure": "a calculated one, made by putting other elements into a structure from the Materials Project or the Crystallography Open Database and relaxing it with the learned potential PET-OMat"}, "ground_state": {"method": "r²SCAN", "program": "dft", "energy_above_hull_meV_per_atom": 0, "magnetic_order": "none"}, "notes_on_the_results": {"notes": ["The parameters are for atoms at rest. Velocities are for the γ ray of 73 keV. The splitting has the sign of eQVzz, for the ground level's tabulated quadrupole moment Q of +751 mb (Stone, IAEA, INDC(NDS)-0833, 2021).", "By Löwdin's projections in the DFT code, Ir's d orbitals hold 8.09 electrons, and dxy + dx²−y² − (dxz + dyz)/2 − dz² is 0.00, with z along the axis of Vzz. These counts move charge from anions to cations, so they compare only between sites with like neighbours, and to about 0.03 electron. A positive imbalance makes Vzz more positive, but uneven p orbitals, which aren't counted, often outweigh it.", "The isomer shift is against Ir metal, from the density at the nucleus by a straight line that is fitted to the measured shifts of 7 sites. So few sites make the known error itself unsure, and five of them are complex ions, which we calculated in salts of our own choice."]}, "run_times": {"this_property": ["r²SCAN single point with electric field gradients (11 atoms, 192 k-points): 46 s on 4 vCPUs (Intel Xeon).", "r²SCAN single point (11 atoms, 192 k-points): 22 s on 4 vCPUs (AMD EPYC).", "Together these used 4.5 vCPU-minutes."]}}